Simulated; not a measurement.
{"material": "amorphous Si₅₅Y₃₁Al₁₄ oxynitride with 31% N", "family": "silicate, aluminate and oxynitride glasses", "design": {"Al": 14, "Mg": 0, "Sr": 0, "La": 0, "Y": 31, "Sc": 0, "Ta": 0, "Ti": 0, "nitrogen": 31}, "nominal_atomic_percent": {"Si": 21.68, "Y": 12.22, "Al": 5.52, "O": 41.8, "N": 18.78}, "method": "A learned potential (a NEP fitted to r²SCAN) cooled 16 melts of about 400 atoms from 3905 K at 7 K/ps in LAMMPS. Anions were kept from pairing in the melts, and any percentage of N in the name is of the anions. The densities and neighbours are the potential's, at 300 K, over the 16 that stayed amorphous. The mean coordination counts the anions around a cation, which lie within 2.4 Å of Al, 2.1 Å of Si and 3 Å of Y, or 0.1 Å more for nitrogen. The neighbours are counted in the same way. The rest are means over small cells, which the potential quenched faster. r²SCAN in the DFT code relaxed the atoms without spin, in a cell whose volume the potential had set, and HSE06 was run on the result. A gap lies between a cell's highest filled and lowest empty levels at Γ, so tail and defect states count. The formation energy is from the elements' crystals and O₂ and N₂ molecules, with no correction. The quench is many orders of magnitude faster than any real melt's, and the glass has no hydrogen or pores, so a deposited film may be denser or lighter. This composition may crystallise, unmix or lose nitrogen when it is really melted.", "check_against_measurements": {"summary": "This method's density was compared with 56 measurements on bulk silicate, aluminate and oxynitride glasses, of which 23 were new after the potential's last refit. It was 4% low on average and 11% low at worst, in the only glass with Ta, and a change between two glasses was off by 3.7% (root mean square). Only one glass had Ti, and every one with nitrogen also had Mg, Sr, Sc, Y or La. The number density is the same quantity over the known mean mass, so it has the same errors. No deposited film was compared, and nor was any gap, formation energy or coordination number.", "properties": {"density": {"bar": "met", "least_change_taken_as_resolved": "8%"}, "number density": {"bar": "met", "least_change_taken_as_resolved": "8%"}}}, "density_g_per_cm3": {"mean": 3.579, "standard_error": 0.008}, "atoms_per_nm3": {"mean": 77.628, "standard_error": 0.187}, "mean_coordination": {"mean": 4.806, "standard_error": 0.01}, "formation_energy_ev_per_atom": {"mean": -2.601, "standard_error": 0.012}, "r2scan_gap_ev": {"mean": 3.649, "standard_error": 0.148}, "hse06_gap_ev": {"mean": 4.536, "standard_error": 0.16}, "each_glass_density_g_per_cm3": [3.582, 3.614, 3.609, 3.589, 3.534, 3.498, 3.617, 3.594, 3.589, 3.596, 3.562, 3.576, 3.59, 3.537, 3.593, 3.579], "neighbours": {"Al": {"O": {"number": 2.921, "distance_angstrom": 1.809}, "N": {"number": 1.272, "distance_angstrom": 1.89}}, "Si": {"O": {"number": 2.188, "distance_angstrom": 1.654}, "N": {"number": 1.815, "distance_angstrom": 1.723}}, "Y": {"O": {"number": 4.928, "distance_angstrom": 2.38}, "N": {"number": 1.579, "distance_angstrom": 2.5}}}, "small_cells": {"asked": 6, "relaxed": 6, "with_hse06": 6, "whose_relaxation_ended_early": 0, "with_crystalline_order": 0}, "run_times": ["a learned potential's quench at 7 K/ps in LAMMPS, 4 melts to a run, 4 runs (398 to 401 atoms): 4,342 to 6,537 s each on 4 vCPUs (AMD EPYC).", "a learned potential's quench of 6 small cells in LAMMPS (81 atoms): 298 s on 4 vCPUs (AMD EPYC).", "r²SCAN relaxation, 6 runs (79 to 81 atoms): 33 to 61 s each on 16 vCPUs (AMD EPYC, Intel Xeon).", "r²SCAN single point, 6 runs (79 to 81 atoms): 7 to 11 s each on 16 vCPUs (AMD EPYC, Intel Xeon).", "HSE06 single point, 6 runs (79 to 81 atoms): 18 to 30 s each on 16 vCPUs (AMD EPYC, Intel Xeon)."]}